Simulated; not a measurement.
{"formula": "AgZnF3", "space_group": "R-3c", "property": "band gap under pressure", "method": {"name": "r²SCAN, from cells of slightly less and more volume with the shape and atoms relaxed, at 0 K", "program": "dft", "known_error": "In our tests of r²SCAN on nine mostly stiff crystals without moments, the gap's dE/d ln V was on average 1.0 eV from the measured one and its dE/dP 7 meV per GPa, though a soft crystal's error per GPa can be many times that."}, "notes": ["The remaining notes are on the crystal's structure and ground state.", "r²SCAN puts Cu's and Ag's filled d levels too high, so such a compound's gap is typically 1 to 2 eV too narrow, and can close."], "caution": "Some of these results are doubtful; see the notes after them.", "values": {"gap_slope_with_pressure_meV_per_GPa": 11.0, "gap_slope_with_log_volume_eV": -1.08, "least_direct_gap_slope_with_log_volume_eV": -0.84, "hydrostatic_bulk_modulus_GPa": 98.3}, "structure": {"cell": {"a": 5.628, "c": 13.583}, "sites": [["Ag", "6a", 0, 0, 0.25], ["Zn", "6b", 0, 0, 0], ["F", "18e", 0.4259, 0, 0.25]], "relaxed_in": "r²SCAN", "starting_structure": "a calculated one from the Alexandria database"}, "ground_state": {"method": "r²SCAN", "program": "dft", "energy_above_hull_meV_per_atom": 0, "band_gap_eV": 2.19, "magnetic_order": "none"}, "notes_on_the_results": {"notes": ["With 2% less and more volume (steps of 0.02 in ln V), and the shape and atoms relaxed, the pressure changes by +2.05 and −1.88 GPa, which is a bulk modulus of 98.3 GPa. Each 1% of volume changes a by 0.23% and c by 0.55%.", "The r²SCAN gap changes by +22 meV when squeezed and by −21 meV when stretched, so dE/d ln V is −1.08 eV and dE/dP is 11.0 meV per GPa.", "The least direct gap changes by +17 meV when squeezed and by −16 meV when stretched, so its dE/d ln V is −0.84 eV and its dE/dP is 8.6 meV per GPa.", "Its elastic constants didn't settle whether the structure is mechanically stable, and these results are for it with its symmetry kept.", "A slope of under 1 eV in the volume is within the method's error, so even its sign is unsure.", "The remaining notes are on the crystal's structure and ground state.", "Learned potentials relaxed some other structures of this formula and put them higher, and DFT didn't calculate them, so one may still be lower."]}, "run_times": {"this_property": ["r²SCAN relaxation in a fixed cell, 5 runs (10 atoms, 7×7×7 k-mesh): from 5 s to 8 s (both of those: 1 step) on 16 vCPUs, summing to 32 s.", "r²SCAN single point with band energies, 3 runs (10 atoms, 4×4×4 k-mesh): from 12 s (bands at 43 k-points) to 12 s (bands at 36 k-points) on 4 vCPUs (Intel Xeon), summing to 36 s.", "Together these used 11 vCPU-minutes."]}}